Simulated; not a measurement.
{"formula": "SrCO3", "space_group": "Pnma", "property": "the elastic constants, and the bulk, shear and Young's moduli, in a hybrid", "method": {"name": "small strains in a hybrid, starting from the crystal as relaxed in r²SCANh", "program": "dft", "run_in": "r²SCANh", "as_run": ["The DFT code strained the relaxed crystal in r²SCANh. Its stresses are corrected for a coarse k-mesh by runs of r²SCAN."], "by_quantity": ["bulk modulus: r²SCANh, Hill's mean"], "in_general": "The crystal is strained slightly along each independent direction, in the hybrid that relaxed it and its own magnetic order. Each cell's atoms are relaxed on a coarse k-mesh, and r²SCAN's change of stress on a fine one corrects for that, except in a magnetic or correlated insulator, or where a strain nearly closes r²SCAN's gap. The moduli are Hill's means at 0 K. The DFT code relaxes the crystal and each strained cell's atoms, and gives the stresses. Our own scripts combine them and fit the constants."}, "notes": ["The DFT code strained the relaxed crystal in r²SCANh. Its stresses are corrected for a coarse k-mesh by runs of r²SCAN."], "values": {"bulk_modulus_in_GPa": 66, "shear_modulus_in_GPa": 34, "Young's_modulus_in_GPa": 86}, "structure": {"cell": {"a": 5.99, "b": 5.103, "c": 8.413}, "sites": [["Sr", "4c", 0.2435, 0.25, 0.0837], ["C", "4c", 0.0865, 0.25, 0.7415], ["O", "4c", 0.0957, 0.25, 0.5894], ["O", "8d", 0.087, 0.0324, 0.8181]], "relaxed_in": "r²SCANh", "starting_structure": "a measured one from the Crystallography Open Database"}, "notes_on_the_results": {"notes": ["Elastic constants in GPa (atoms relaxed under strains of about 1%, x along a and y in the plane of a and b): C₁₁ = 78.2, C₁₂ = 35.0, C₁₃ = 45.8, C₂₂ = 159, C₂₃ = 57.6, C₃₃ = 111, C₄₄ = 39.4, C₅₅ = 36.6, C₆₆ = 28.6.", "A polycrystal, by Hill's mean: bulk modulus 66.1 GPa, shear modulus 33.6 GPa, Young's modulus 86.3 GPa, Poisson's ratio 0.28.", "Held at the hybrid's lattice and not its own, and with its atoms relaxed, r²SCAN gives a bulk modulus of 66.8 GPa and a shear modulus of 33.3 GPa."]}, "run_times": {"this_calculation": ["r²SCAN relaxation in a fixed cell for the elastic constants, 7 runs (20 atoms, 72 k-points): from 7 s to 22 s (both of those: 5 steps) on 16 vCPUs (AMD EPYC), summing to 78 s.", "r²SCANh relaxation in a fixed cell for the elastic constants, 6 runs (20 atoms, 18 k-points, 4 steps): 11 to 20 s each on 16 vCPUs (AMD EPYC), summing to 77 s.", "r²SCAN single point for the elastic constants, 12 runs (20 atoms): from 5 s (18 k-points) to 10 s (72 k-points) on 4 vCPUs (AMD EPYC), summing to 92 s.", "Together these used 47 vCPU-minutes."]}}